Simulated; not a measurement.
{"formula": "CoO2", "space_group": "Pbcn", "property": "orbital make-up of the electronic states", "method": {"name": "r²SCAN+U (U = 2.3 eV on Co), with Löwdin's projections of the states", "program": "our DFT code", "known_error": "In our tests on eleven compounds of Cr to Ni, VASP's U, which acts on other orbitals than our DFT code's, gave the d states 1 to 9 points more of the valence edge, in one made the lowest empty state another band's, and moved the d states' centre up by up to 0.4 eV and the anion's p down by up to 0.6 in the five where those were compared, while another choice of orbitals often changes a share by 10 to 60% of itself."}, "notes": ["Our DFT code projects the states on free atoms' orbitals, made orthogonal by Löwdin's method, and our own script averages over energy, so counts and shares are approximate.", "A shell's centre is the mean energy of the middle 80% of its filled states, over all its element's atoms, and its marks are the means around their 10% and 90% points. Its count includes its share of the bonds, so a formally empty shell has one too.", "What a shell has below the lowest energy that is counted, as in the 2s bands of N, O and F, is left out, so its count can be short.", "Energies are from the Fermi level, and states are counted down to −12 eV. A shell may have gaps between its marks, so its centre is a mean and needn't be a level. Weight in a distant band can pull a mark far out, and the centre too.", "The U lowers the filled states of the shell that it acts on and raises the empty ones, so these figures depend on its size.", "Densities of states are of both spins, and are converged to about 5%, except beside narrow peaks and in dips. Those at the Fermi level are averaged over about 0.1 eV, so beside a steep edge they take in its tail.", "The rest of the states lies in shells that aren't named, such as most elements' outer s, or in no orbital, as between the atoms. Most metals' empty p shells aren't projected on, so their neighbours' counts and shares take in part of that weight.", "The remaining notes are on the crystal's structure and ground state.", "r²SCAN+U can choose the wrong magnetic order, or give one to a crystal that really has none."], "caution": "The crystal's structure or ground state is in some doubt; see the notes after the results.", "structure": {"cell": {"a": 3.988, "b": 5.282, "c": 4.797}, "sites": [["Co", "4c", 0, 0.1386, 0.25], ["O", "8d", 0.2492, 0.1105, 0.5767]], "relaxed_in": "r²SCAN+U (U = 2.3 eV on Co)", "starting_structure": "a calculated one from the Open Quantum Materials Database"}, "values": {"filled_shells": {"Co 3d": {"electrons_per_atom": 7.1, "centre_eV": -3.2, "lower_mark_eV": -6.2, "upper_mark_eV": -1.2}, "O 2p": {"electrons_per_atom": 4.8, "centre_eV": -4.13, "lower_mark_eV": -6.9, "upper_mark_eV": -1.2}}, "states_at_the_fermi_level_per_eV_per_atom": 0.11, "mean_states_per_eV_per_atom_in_ranges_from_the_fermi_level": {"−1.5 to 0 eV": 0.53, "−0.3 to 0 eV": 0.12, "0 to 0.3 eV": 0.18, "0 to 1.5 eV": 0.22}, "shares_at_the_fermi_level_percent": {"O 2p": 59, "Co 3d": 38, "the rest": 3}, "states_at_the_fermi_level_per_eV_per_atom_of_its_element": {"Co 3d": 0.13, "O 2p": 0.1}}, "ground_state": {"method": "r²SCAN+U", "program": "our DFT code", "energy_above_hull_meV_per_atom": 140, "magnetic_order": "ferromagnetic"}, "notes_on_the_results": {"notes": ["Within 1.5 eV of the Fermi level the density of states, per eV and atom and averaged over about 0.1 eV, is highest (0.92) at −0.80 eV. Unaveraged, it is under 0.002, as in a gap or a very light band, from about +1.02 to +1.42 eV.", "The remaining notes are on the crystal's structure and ground state.", "Another structure of this formula, one from our own calculations in space group Pnnm, lies 11 meV per atom below the crystal.", "The crystal comes out as a metal with its U, which suits insulators: a U favours moments, and an order of charges or orbitals that would open a gap can be missed."]}, "run_times": {"this_property": ["Our DFT code, r²SCAN+U single point with density of states (12 atoms, 504 k-points, 3,094-point k-mesh for the density of states, spin-polarised): 76 s on 16 vCPUs (Intel Xeon)."]}}